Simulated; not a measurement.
{"formula": "Cu3VS4", "space_group": "P-43m", "property": "self-trapping of a carrier as a small polaron", "of": {"carrier": "hole"}, "method": {"name": "r²SCAN supercell at one k-point, searched from several distortions in PBEsol, with the carrier's self-interaction avoided by taking its energy from an orbital of the distorted, neutral cell and its forces from a run with a twentieth of it", "program": "VASP 6.6.1, with our DFT code for the permittivities", "known_error": "In 34 cases in oxides and halides, of which only three were free holes, it agreed with measurement on whether a carrier traps itself."}, "notes": ["A starting distortion around a single atom was calculated for Cu and S, and for no other element.", "The remaining notes are on the crystal's structure and ground state.", "r²SCAN puts Cu's and Ag's filled d levels too high, so such a compound's gap is typically 0.6 to 1.1 eV too narrow, and can close."], "values": {"trapping_energy_eV": 0.0}, "structure": {"cell": {"a": 5.375}, "sites": [["Cu", "3c", 0, 0.5, 0.5], ["V", "1b", 0.5, 0.5, 0.5], ["S", "4e", 0.2632, 0.2632, 0.2632]], "relaxed_in": "r²SCAN", "starting_structure": "a measured one from the Crystallography Open Database"}, "ground_state": {"method": "r²SCAN", "program": "our DFT code", "energy_above_hull_meV_per_atom": 0, "magnetic_order": "none"}, "notes_on_the_results": {"notes": ["The supercell has 64 atoms, and its images lie 10.8 Å apart. In that cell, at one mean-value k-point, away from Γ, VASP relaxed five starting distortions with PBEsol, in which none bound the hole, and then the likeliest of them with r²SCAN. In r²SCAN, at that k-point, the undistorted cell's highest filled orbital is 64% on Cu and 36% on S, counting only what lies within spheres about the atoms.", "No self-trapped hole was found. From the likeliest starting structure it spread too far to count as localised in both functionals, even when the forces that it exerts on the atoms were artificially increased. So the trapping energy is given as 0. A large polaron, wider than the cell, isn't ruled out."]}, "run_times": {"this_property": ["Our DFT code, r²SCAN single point (8 atoms, 54 k-points): 7 s on 4 vCPUs (AMD EPYC).", "Our DFT code, r²SCAN DFPT Γ-point phonons, permittivity and Born charges with their ground state (8 atoms, 5×5×5 k-mesh, further k-points of its own for the field's response): 19 s on 16 vCPUs (AMD EPYC).", "pydefect, finite-size charge corrections: 5 s on 4 vCPUs (Intel Xeon)."]}}